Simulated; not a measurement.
{"formula": "MgZr2Cu", "space_group": "P4mm", "property": "plasma frequency and Fermi velocity", "method": {"name": "r²SCAN", "program": "The DFT code and BoltzTraP2 26.3.1", "known_error": "In our tests on 28 metals, its plasma frequencies missed the measured ones by 13% in the median and were mostly too high, most of all in the magnets Fe and FeSn, at 1.7 and 2.6 times the measured."}, "notes": ["BoltzTraP2 interpolated the bands from 243 irreducible k-points. The sums over the Fermi surface are at 300 K, without spin–orbit coupling. The plasma frequency is Drude's, unscreened. All electrons are taken to have one mean free path λ, which isn't calculated. Correlations that make electrons heavier are left out."], "structure": {"cell": {"a": 3.16, "c": 7.981}, "sites": [["Mg", "1a", 0, 0, 0], ["Zr", "1a", 0, 0, 0.4166], ["Zr", "1b", 0.5, 0.5, 0.6918], ["Cu", "1b", 0.5, 0.5, 0.1991]], "relaxed_in": "r²SCAN", "starting_structure": "a calculated one from the Alexandria database"}, "values": {"plasma_frequency_eV": 3.8, "rms_fermi_velocity_1e5_m_per_s": 4.88, "resistivity_times_mean_free_path_1e-16_ohm_m2": 18.1, "lowest_plasma_frequency_eV": 3.59, "highest_plasma_frequency_eV": 3.9, "resistivity_times_mean_free_path_along_best_axis_1e-16_ohm_m2": 17.1, "resistivity_times_mean_free_path_along_worst_axis_1e-16_ohm_m2": 20.6}, "ground_state": {"method": "r²SCAN", "program": "dft", "energy_above_hull_meV_per_atom": 33, "magnetic_order": "none"}, "notes_on_the_results": {"notes": ["The plasma frequency is 3.90 eV in the ab plane and 3.59 along c, with a root mean square of 3.80. On their own k-mesh, these sums have 0.46 states per eV and atom at the Fermi level.", "The resistivity times λ is 17.1 × 10⁻¹⁶ Ω m² in the ab plane and 20.6 along c, with a harmonic mean of 18.1."]}, "run_times": {"this_property": ["r²SCAN single point with band energies, 3 runs (4 atoms, 588 k-points): from 9 s (bands at 243 k-points) to 20 s (bands at 320 k-points) on 4 vCPUs (AMD EPYC), summing to 40 s.", "BoltzTraP2, band interpolation and Boltzmann transport, 2 runs (4 atoms, 4 bands): 4 s (105 irreducible k-points) and 5 s (243 irreducible k-points) on 4 vCPUs (AMD EPYC).", "Together these used 3.3 vCPU-minutes."]}}